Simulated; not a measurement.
{"formula": "La5AgPb3", "space_group": "P6_3/mcm", "property": "relaxed structure and formation energy", "method": {"name": "r²SCAN", "program": "our DFT code", "known_error": "On alloys and other crystals with few anions or none in our tests, it missed measured formation enthalpies by 0.05 eV per atom and volumes by 1.5% on average. Its competing phases and elements may have used one too. Put on one zero, their energies agreed within 0.13 meV per atom in nine of ten, but about one magnetic run in fifty ended in another state."}, "notes": ["A learned potential took the relaxation's first steps, and DFT finished it. No distortion of lower symmetry was looked for, except any that an order of spins or orbitals brings, so the crystal may be unstable against one.", "The values with spin–orbit coupling rest on a further run, with no atom moved and the spins started along c. All the others leave it out. In our tests on six compounds, our DFT code and VASP differed by 0.01 eV per atom on average in the coupling's effect on the formation energy.", "The hull is built from a list of measured and predicted phases of these elements, in the same method. Most of those were relaxed by a learned potential and then loosely by DFT, which in a few left the potential's cell as it was.", "In our tests the cohesive energies of 22 transition metals missed by 0.4 eV per atom on average, and a compound carries its elements' errors in proportion.", "Without spin–orbit coupling, which lowers free atoms of Tl, Pb, Bi and Po, the cohesive energy is too high.", "The states at the Fermi level are averaged over about 0.1 eV.", "A label such as La1 counts that element's sites, in the structure's order.", "The formation energy is relative to double hcp La, fcc Ag and fcc Pb.", "Our list of phases has no other structure of this formula, so none was compared.", "r²SCAN can give a metal moments that are too large, or that the real one lacks, and can choose the wrong order."], "structure": {"cell": {"a": 9.856, "c": 6.973}, "sites": [["La", "4d", "1/3", "2/3", 0], ["La", "6g", 0.2739, 0, 0.25], ["Ag", "2b", 0, 0, 0], ["Pb", "6g", 0.6232, 0, 0.25]], "relaxed_in": "r²SCAN", "before_relaxation": {"source": "a calculated one from the Materials Project", "space_group": "P6_3/mcm", "cell": {"a": 9.849, "c": 6.98}, "sites": [["La", "4d", "1/3", "2/3", 0], ["La", "6g", 0.2734, 0, 0.25], ["Ag", "2b", 0, 0, 0], ["Pb", "6g", 0.6229, 0, 0.25]]}}, "values": {"formation_energy_eV_per_atom": -0.7, "energy_above_hull_meV_per_atom": 19, "cohesive_energy_eV_per_atom": 4.14, "band_gap_eV": 0.0, "states_at_fermi_level_per_eV_per_atom": 0.49, "unenhanced_sommerfeld_coefficient_mJ_per_K2_per_mol_of_atoms": 1.16, "density_g_per_cm3": 8.06, "volume_Å3_per_atom": 32.59, "magnetic_order": "ferromagnetic", "kind_of_order_is_decided_in_this_method": true, "net_moment_μB_per_formula_unit": 1.99, "formation_energy_with_spin_orbit_eV_per_atom": -0.719, "band_gap_with_spin_orbit_eV": 0.0, "states_at_fermi_level_with_spin_orbit_per_eV_per_atom": 0.53, "dimensions_of_bonding": 3, "is_polar": false, "nearest_neighbours_Å": {"La–Ag": 3.21, "La–Pb": 3.32, "La–La": 3.49}, "neighbours": {"La1": "8 La (2 at 3.49 and 6 at 4.01 Å) and 6 Pb at 3.55 Å", "La2": "2 Ag at 3.21 Å, 5 Pb (2 at 3.32, 1 at 3.44 and 2 at 3.63 Å) and 4 La at 4.01 Å", "Ag": "6 La at 3.21 Å and 2 Ag at 3.49 Å", "Pb": "9 La at 3.32 to 3.63 Å"}, "lowest_mixture_of_other_formulas": [{"formula": "La4Pb3", "space_group": "I-43d", "share_of_atoms": 0.778, "formation_energy_eV_per_atom": -0.848, "structure_is_from": "the Materials Project"}, {"formula": "LaAg", "space_group": "Pnma", "share_of_atoms": 0.222, "formation_energy_eV_per_atom": -0.268, "structure_is_by_analogy": true}], "energy_above_that_mixture_meV_per_atom": 19}, "measured": ["The measured Debye temperature is 142 K, from the low-temperature heat capacity, on a single crystal (Maiwald and Aronson, arXiv:2109.14716, 2021)."], "notes_on_the_results": {"notes": ["The relaxed crystal is itself among the listed phases, one from the Materials Project, and the Materials Project or the COD lists a sample in its space group."]}, "run_times": {"relaxation_and_ground_state": ["Our DFT code, r²SCAN single point, 2 runs (18 atoms): 32 s (96 k-points, light settings) and 55 s (36 k-points, spin-polarised) on 4 vCPUs (AMD EPYC).", "Our DFT code, r²SCAN single point, 5 runs (spin-polarised): from 18 s (18 atoms, 96 k-points, light settings) to 3.4 min (36 atoms, 126 k-points) on 16 vCPUs (AMD EPYC), summing to 6.3 min.", "Our DFT code, r²SCAN relaxation (18 atoms, 80 k-points, spin-polarised, 6 steps): 43 s on 16 vCPUs (AMD EPYC).", "Our DFT code, r²SCAN single point, 10 runs (spin-polarised, light settings): from 66 s (18 atoms, 96 k-points) to 9.1 min (36 atoms, 48 k-points) on 16 vCPUs (AMD EPYC), summing to 32 min.", "Our DFT code, r²SCAN single point with band energies (18 atoms, 252 k-points, bands at 68 k-points, spin-polarised): 1.8 min on 16 vCPUs (AMD EPYC).", "Our DFT code, r²SCAN single point with density of states (18 atoms, 45 k-points, 360-point k-mesh for the density of states, spin-polarised): 36 s on 16 vCPUs (AMD EPYC).", "Our DFT code, r²SCAN+SOC single point with density of states (18 atoms, 45 k-points, 360-point k-mesh for the density of states): 11 min on 16 vCPUs (AMD EPYC).", "Together these used 14 vCPU-hours."]}}